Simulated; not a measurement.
{"formula": "Ba4Ti3O10", "space_group": "I4/mmm", "property": "quasiparticle band gap", "method": {"name": "G₀W₀ from r²SCAN with the DFT code's correction for the incomplete basis, without phonons or spin–orbit coupling, but for the values that name the coupling", "program": "The DFT code, with the basis correction from", "known_error": "In our tests on 28 compounds of Ti, V or Cr, G₀W₀ from r²SCAN with the basis correction and the self-energy's diagonal alone missed 9 measured band gaps by 0.3 eV on average (by 6% in the median) and by 0.9 at worst, and was too wide in 7 and too narrow in 2. It lay from 0.27 eV below to 2.61 eV above the 19 measured optical gaps, which excitons can lower, and differed from them by 32% in the median. Spin–orbit coupling was included in 24 of those tests."}, "notes": ["For the gap with spin–orbit coupling, each band edge is moved as the coupling moves it in r²SCAN.", "Excitons absorb light below this gap: by some tens of meV in a covalent semiconductor, by up to several tenths of an eV in an oxide, and by 1 to 4 eV where molecular ions or separate groups, such as NO₂⁻ or VO₄³⁻, hold them.", "Coordinates of k are in the reciprocal axes of the conventional cell."], "structure": {"cell": {"a": 4.002, "c": 29.332}, "sites": [["Ba", "4e", 0, 0, 0.2987], ["Ba", "4e", 0, 0, 0.4325], ["Ti", "2a", 0, 0, 0], ["Ti", "4e", 0, 0, 0.1373], ["O", "4c", 0, 0.5, 0], ["O", "4e", 0, 0, 0.0679], ["O", "4e", 0, 0, 0.2033], ["O", "8g", 0, 0.5, 0.1369]], "relaxed_in": "r²SCAN", "starting_structure": "a guess, made by putting other elements into another crystal's structure, and relaxing or resizing it with learned potentials"}, "values": {"band_gap_eV": 3.24, "gap_type": "indirect", "valence_top_at": "zone-boundary point k = (0.5, 0.5, 0)", "conduction_bottom_at": "Γ", "least_direct_gap_eV": 3.43, "least_direct_gap_at": "zone-boundary point k = (0, 0, 1)", "numerical_error_eV": 0.25, "quasiparticle_weight_at_valence_top": 0.73, "quasiparticle_weight_at_conduction_bottom": 0.74, "gap_between_the_same_states_in_r²SCAN_eV": 2.15, "gap_between_the_same_states_with_bare_exchange_eV": 14.3, "band_gap_with_spin_orbit_eV": 3.24, "least_direct_gap_with_spin_orbit_eV": 3.39}, "ground_state": {"method": "r²SCAN", "program": "dft", "energy_above_hull_meV_per_atom": 7, "band_gap_eV": 2.15, "magnetic_order": "none"}, "notes_on_the_results": {"notes": ["On 72 k-points, with the screening and the empty bands cut off at 100 eV, G₀W₀'s gap is an unconverged 3.27 eV between the final edge states. Extrapolating the mesh, from 25 and 72 points, changes that by +0.01 eV. The DFT code's own correction for the incomplete basis, taken from two further runs on that finer mesh, one without it and one with it and with the program's own choice of bands and screening cutoff, changes it by −0.04 eV. The numerical error is about ±0.25 eV, mostly from the basis. The basis's share of that error isn't measured for this crystal, but is taken as 40% of the correction, and at least 0.25 eV.", "The compact d levels of Ti converge very slowly with the basis in GW, so where they form a band edge, the gap rests on the DFT code's correction for that basis, and may be off by a few tenths of an eV. Its accuracy isn't established for Ti, where the error may be larger.", "Spin–orbit coupling changes r²SCAN's gap by under 0.02 eV.", "As is usual, this G₀W₀ takes only the self-energy's diagonal, and linearises the quasiparticle equation. The weights Z are from the runs without the basis correction.", "The DFT code gives the quasiparticle levels and their correction for the basis, and our own scripts extrapolate them in k-points and interpolate them onto a denser mesh of k-points."]}, "run_times": {"this_property": ["G₀W₀@r²SCAN quasiparticle energies with their ground state, 2 runs (17 atoms, 601 bands, 100 eV screening cutoff): 26 s (9 k-points) and 84 s (25 k-points) on 4 vCPUs (Intel Xeon).", "G₀W₀@r²SCAN quasiparticle energies with their ground state (17 atoms, 72 k-points, 601 bands, 100 eV screening cutoff): 59 s on 16 vCPUs (Intel Xeon).", "r²SCAN single point with band energies, 2 runs (17 atoms, 49 k-points): 8 s (bands at 1 k-point) and 16 s (bands at 12 k-points) on 4 vCPUs (Intel Xeon).", "G₀W₀@r²SCAN quasiparticle energies without the basis correction, with their ground state (17 atoms, 72 k-points, 601 bands, 100 eV screening cutoff): 3.4 min on 4 vCPUs (Intel Xeon).", "G₀W₀@r²SCAN quasiparticle energies with the basis correction, with their ground state (17 atoms, 72 k-points, 405 bands, 100 eV screening cutoff): 5.7 min on 4 vCPUs (Intel Xeon).", "r²SCAN+SOC single point with band energies (17 atoms, 49 k-points, with a search for the band edges over many further k-points): 32 s on 16 vCPUs (Intel Xeon).", "Together these used 69 vCPU-minutes."]}}